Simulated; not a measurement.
{"formula": "C36H20N10O10Pb2", "space_group": "P-1", "property": "effective masses", "method": {"name": "r²SCAN+rVV10 without spin–orbit coupling or phonons, as the bare bands' conductivity masses, averaged over each edge's carriers at 300 K", "program": "The DFT code and BoltzTraP2 26.3.1"}, "notes": ["A carrier's mass is the harmonic mean over directions.", "The distance to the next band is the least at one k-point, among the states within 0.1 eV of the edge.", "A density-of-states mass gives the effective density of states at 300 K, and can lie under the conductivity mass where a band isn't parabolic.", "Spin–orbit coupling on its heavy atoms can change the masses markedly.", "Values are capped at 50 mₑ. A heavier mass is only rough, and the interpolation's noise can make it far too light.", "Coordinates of k are in the reciprocal axes of the conventional cell.", "The remaining notes are on the crystal's structure and ground state.", "The gap in r²SCAN+rVV10 is typically 20 to 30% too narrow, by our tests."], "caution": "Some of these results are doubtful; see the notes after them.", "values": {"electron_mass_mₑ": 4.8, "electron_masses_by_direction_mₑ": {"at 5° from a": 2.4, "at 10° from c": 8.1, "at 8° from the normal to the ac plane": 12}, "electron_density_of_states_mass_mₑ": 4.6, "effective_density_of_conduction_states_at_300_K_per_cm3": 2.4e+20, "conduction_bottom_at": "zone-boundary point k = (0, 0.5, −0.5)", "distance_to_the_next_conduction_band_eV": 0.02, "hole_mass_mₑ": 10, "hole_masses_by_direction_mₑ": {"at 3° from a": 4.6, "at 4° from b": 16, "at 3° from the normal to the ab plane": "over 50"}, "hole_density_of_states_mass_mₑ": 7.7, "effective_density_of_valence_states_at_300_K_per_cm3": 5.3e+20, "valence_top_at": "zone-boundary point k = (0, 0.5, −0.5)", "distance_to_the_next_valence_band_eV": 0.07}, "structure": {"cell": {"a": 8.071, "b": 9.256, "c": 10.881, "alpha": 98.04, "beta": 92.58, "gamma": 95.99}, "sites": [["Pb", "2i", 0.2262, 0.4214, 0.4277], ["C", "2i", 0.0095, 0.8418, 0.79], ["C", "2i", 0.0108, 0.1474, 0.8803], ["C", "2i", 0.0682, 0.8675, 0.4765], ["C", "2i", 0.0951, 0.1222, 0.5675], ["C", "2i", 0.1324, 0.6265, 0.7728], ["C", "2i", 0.1373, 0.9346, 0.1849], ["C", "2i", 0.1374, 0.0847, 0.231], ["C", "2i", 0.1399, 0.724, 0.4568], ["C", "2i", 0.144, 0.3605, 0.9848], ["C", "2i", 0.1502, 0.9199, 0.8597], ["C", "2i", 0.1522, 0.0753, 0.9031], ["C", "2i", 0.1626, -0.0097, 0.5433], ["C", "2i", 0.2719, 0.6942, 0.8472], ["C", "2i", 0.2844, 0.8699, 0.2016], ["C", "2i", 0.2837, 0.8425, 0.8885], ["C", "2i", 0.2847, 0.2884, 0.0066], ["C", "2i", 0.4106, 0.1019, 0.3077], ["C", "2i", 0.4221, 0.9545, 0.2628], ["O", "2i", 0.0367, 0.611, 0.416], ["O", "2i", 0.2906, 0.717, 0.4831], ["O", "2i", 0.3297, 0.5296, 0.2427], ["O", "2i", 0.4215, 0.3626, 0.7747], ["O", "2i", 0.4638, 0.5079, 0.6357], ["N", "2i", 0.0048, 0.6978, 0.7442], ["N", "2i", 0.0084, 0.2912, 0.9218], ["N", "2i", 0.2727, 0.1653, 0.2915], ["N", "2i", 0.29, 0.1479, 0.9668], ["N", "2i", 0.4838, 0.5553, 0.277], ["H", "2i", 0.1227, 0.5109, 0.7356], ["H", "2i", 0.1435, 0.476, 0.0212], ["H", "2i", 0.1668, 0.217, 0.6225], ["H", "2i", 0.289, 0.9796, 0.5755], ["H", "2i", 0.2876, 0.7546, 0.1676], ["H", "2i", 0.3684, 0.6282, 0.8703], ["H", "2i", 0.3921, 0.8996, 0.9438], ["H", "2i", 0.3938, 0.3491, 0.0582], ["H", "2i", 0.4629, 0.0937, 0.7246], ["H", "2i", 0.5154, 0.1714, 0.359]], "relaxed_in": "r²SCAN+rVV10", "starting_structure": "a measured one from the Crystallography Open Database"}, "ground_state": {"method": "r²SCAN+rVV10", "program": "dft", "energy_above_hull_meV_per_atom": 303, "magnetic_order": "none"}, "notes_on_the_results": {"notes": ["Holes, whose edge lies at the zone-boundary point k = (0, 0.5, −0.5): 4.57 mₑ at 3° from a, 15.5 at 4° from b and 220 at 3° from the normal to the ab plane, with a harmonic mean of 10.4. Their density-of-states mass, with all bands and valleys, is 7.67 mₑ. At the edge's own wavevector, the next band lies 0.25 eV lower. Among the states within 0.1 eV of the edge, that vertical distance falls to about 0.07 eV."], "on_the_method": {"known_error": "We have no test on bands as narrow as its electrons' and holes', whose masses depend strongly on the functional, and whose real carriers often hop as small polarons."}}, "run_times": {"this_property": ["r²SCAN+rVV10 single point with band energies, 5 runs (78 atoms, 12 k-points): from 14 s (bands at 38 k-points) to 1.8 min (bands at 320 k-points) on 16 vCPUs (AMD EPYC), summing to 6.0 min.", "BoltzTraP2, band interpolation and Boltzmann transport (78 atoms, 10 bands, 502 irreducible k-points): 4 s on 4 vCPUs (Intel Xeon).", "Together these used 96 vCPU-minutes."]}}